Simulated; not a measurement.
{"formula": "Fe3Si", "space_group": "Fm-3m", "property": "the elastic constants, and the bulk, shear and Young's moduli, in a hybrid", "method": {"name": "small strains in a hybrid, starting from the crystal as relaxed in r²SCANh", "program": "dft", "run_in": "r²SCANh", "in_general": "The crystal is strained slightly along each independent direction, in the hybrid that relaxed it and its own magnetic order. Each cell's atoms are relaxed on a coarse k-mesh, and r²SCAN's change of stress on a fine one corrects for that, except in a magnetic or correlated insulator, or where a strain nearly closes r²SCAN's gap. The moduli are Hill's means at 0 K. The DFT code relaxes the crystal and each strained cell's atoms, and gives the stresses. Our own scripts combine them and fit the constants.", "caveats": ["Those differ slightly, which adds to the error of any difference between the runs, and can by itself fail a check."]}, "caution": "Some of these results are doubtful; see the notes after them.", "values": {"bulk_modulus_in_GPa": null, "shear_modulus_in_GPa": null, "Young's_modulus_in_GPa": null}, "structure": {"cell": {"a": 5.65}, "sites": [["Fe", "4a", 0, 0, 0], ["Fe", "8c", 0.25, 0.25, 0.25], ["Si", "4b", 0.5, 0.5, 0.5]], "relaxed_in": "r²SCANh", "starting_structure": "a measured one from the Crystallography Open Database"}, "notes_on_the_results": {"notes": ["There are no reliable elastic constants in r²SCANh. A strained cell lies 14.5 meV per atom lower than it would if its stress were linear in the strain, so the stresses give no reliable elastic constants. That can happen where a strain lets an open shell's orbitals or spins settle into another state, or where the crystal is near an instability.", "A linear fit to the stresses all the same gives, in GPa, C₁₁ = 71.6, C₁₂ = 140, C₄₄ = −19.7 (atoms relaxed under strains of about 2%). By those the crystal would be mechanically unstable. These numbers may be far off, and don't count as results."]}, "run_times": {"this_calculation": ["r²SCAN relaxation in a fixed cell for the elastic constants, 3 runs (4 atoms, 19×19×19 k-mesh, spin-polarised): from 28 s (1 step) to 3.3 min (3 steps) on 16 vCPUs, summing to 4.7 min.", "r²SCANh relaxation in a fixed cell for the elastic constants, 3 runs (4 atoms, 8×8×8 k-mesh, spin-polarised): from 50 s (1 step) to 6.6 min (3 steps) on 16 vCPUs, summing to 9.7 min.", "r²SCAN single point for the elastic constants, 5 runs (4 atoms, spin-polarised): from 3 s (8×8×8 k-mesh) to 6 s (9×9×9 k-mesh) on 4 vCPUs (AMD EPYC), summing to 25 s.", "r²SCAN single point for the elastic constants (4 atoms, 19×19×19 k-mesh, spin-polarised): 17 s on 4 vCPUs (AMD EPYC).", "r²SCAN single point for the elastic constants, 2 runs (4 atoms, 19×19×19 k-mesh, spin-polarised): 23 to 32 s each on 16 vCPUs (AMD EPYC).", "r²SCANh single point for the elastic constants, 2 runs (4 atoms, 9×9×9 k-mesh, spin-polarised): 71 s to 3.4 min each on 16 vCPUs (AMD EPYC).", "Together these used 5.3 vCPU-hours."]}}